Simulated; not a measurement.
{"formula": "BiCrTiO6", "space_group": "P4_2nm", "property": "magnetocrystalline anisotropy and orbital moments", "method": {"name": "r²SCAN with spin–orbit coupling, in the projected form, by second variation, without the spins' canting", "program": "dft", "known_error": "On insulators with first-row d³ or high-spin d⁵ ions in our tests, it missed the measured anisotropy by up to 0.35 meV per magnetic atom. On eight of those in the DFT code, second variation missed by up to 0.13 meV, which was half of that crystal's measured value, and gave the wrong sign for one with a tiny anisotropy. r²SCAN has no unique form for spins that can tilt. On 60 random magnets with small cells, in the DFT code but with older PAW data and coarser k-meshes, the spin–orbit part in its multicollinear form, which we trust less, differed from the projected form's by a median of 21%, and had the other sign for 6."}, "notes": ["These values belong to the calculated collinear order, which may well not be the real one, and another order would have others.", "Spin–orbit coupling is added to the collinear state by second variation. In r²SCAN the spin moments within atomic spheres are Cr ±2.33 μB. This calculation leaves out the U, so its moments and gap differ from the ground state's. Without spin–orbit coupling, and on a rough k-mesh, the gap is about 0.5 eV.", "With so heavy an element, second variation can be a third off a self-consistent result.", "The anisotropy is for 0 K, and includes the dipolar energy. We haven't tested the orbital moments against measurements.", "The remaining notes are on the crystal's structure and ground state.", "In our tests on oxides, the gap in r²SCAN with a U missed measured ones by 0.5 eV on average, and was about as often too wide as too narrow.", "r²SCAN+U can choose the wrong magnetic order, or give one to a crystal that really has none."], "caution": "Some of these results are doubtful; see the notes after them.", "structure": {"cell": {"a": 4.688, "c": 9.299}, "sites": [["Bi", "2a", 0, 0, 0], ["Cr", "2a", 0, 0, 0.3331], ["Ti", "2a", 0, 0, 0.6646], ["O", "4c", 0.1829, 0.1829, 0.5024], ["O", "4c", 0.1995, 0.1995, 0.8241], ["O", "4c", 0.2002, 0.2002, 0.1754]], "relaxed_in": "r²SCAN+U (U = 1 eV on Cr and 1.4 eV on Ti)", "starting_structure": "a calculated one from the Alexandria database"}, "values": {"anisotropy_constant_MJ_per_m3": -0.11, "anisotropy_energy_meV_per_magnetic_atom": -0.068, "easy_plane_at_right_angles_to": "c", "direction_is_clear_of_the_known_error": false, "orbital_moments_μB": {"spins along c": {"Cr": -0.027}, "spins along a": {"Cr": -0.028}}}, "ground_state": {"method": "r²SCAN+U", "program": "dft", "energy_above_hull_meV_per_atom": 96, "magnetic_order": "antiferromagnetic"}, "notes_on_the_results": {"notes": ["In the calculated order, spins are parallel out to 4.69 Å, and opposed in all of the Cr–Cr pairs at 5.71 Å and in none at 6.63 Å. The real crystal's pattern can be another.", "The spins come out lying in the plane at right angles to c. Along c they cost 0.068 meV per magnetic atom more, so K = −0.106 MJ/m³. In our tests on insulators semilocal functionals have missed by as much as this K, so which direction is easiest is in some doubt.", "In meV per magnetic atom, the energy along a less that along c is made of −0.043 from spin–orbit coupling in second variation and −0.025 from the dipolar fields between the atoms (without a sample's shape). Half the change in each element's spin–orbit energy is Bi −0.015, Cr −0.026, Ti −0.002, O +0.000. That splits what two elements cause together equally between them, and would add up to the first part if second order were exact.", "Orbital moments are means over a site's atoms, projected on orthogonalised (Löwdin) atomic orbitals, in second variation, and positive where parallel to the atom's spin.", "The dipolar part is summed over the spin density of the run without spin–orbit coupling. It leaves out each atom's field on itself, taking an atom to be all the points that lie nearest to it. With touching spheres as the atoms, it would be −0.030 meV per magnetic atom, in place of −0.025.", "In its projected form, r²SCAN sees the spin density only along the direction that is being tested, so a tilt of the spins away from that direction has no exchange field. Symmetry lets the spins cant when they lie along some of these directions. The projected form leaves out the energy of that canting, which can exceed the whole anisotropy, and reverse its sign. Second variation in the multicollinear form, which includes canting but can also give an ion a false anisotropy, above all one of spin ½, would make the whole energy along a less that along c −0.052 meV per magnetic atom, in place of −0.068.", "The finest k-mesh has 512 points, with a smearing of 0.05 eV. The directions are compared by their free energies at that smearing. The PAW data and the cutoff, of 594 eV, are the defaults of the DFT code."]}, "run_times": {"this_property": ["r²SCAN single point (18 atoms, 64 k-points, spin-polarised): 68 s on 4 vCPUs (Intel Xeon).", "NumPy and SciPy, dipolar sum over the spin density: 24 s on 4 vCPUs (Intel Xeon).", "r²SCAN single point with force-theorem magnetic anisotropy, continued from the converged state, 3 runs (18 atoms, 64 k-points, spin-polarised): from 2.7 min to 9.4 min (512-point k-mesh for the non-self-consistent bands) on 4 vCPUs (Intel Xeon), summing to 20 min.", "Together these used 88 vCPU-minutes."]}}